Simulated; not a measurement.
{"formula": "ScAs3O9", "space_group": "Cc", "property": "electric field gradients and quadrupole couplings", "method": {"name": "r²SCAN", "program": "dft", "known_error": "In our tests on 74 crystals, 83 quadrupole couplings of various elements lay typically 10% from the measured ones, and within 25% four times in five, though small ones can be far off."}, "notes": ["The gradients are for atoms at rest. Vzz is the tensor's principal value of largest size. A coupling is the size of eQVzz/h, for the isotope's tabulated quadrupole moment Q (Stone, IAEA, INDC(NDS)-0833, 2021). A site's number counts its element's sites in the structure's order.", "The remaining notes are on the crystal's structure and ground state.", "The gap in r²SCAN is typically 20 to 30% too narrow, by our tests."], "structure": {"cell": {"a": 14.098, "b": 6.803, "c": 10.083, "beta": 127.53}, "sites": [["Sc", "4a", 0, 0.2323, 0], ["As", "4a", 0.1373, 0.107, 0.8233], ["As", "4a", 0.2382, 0.4435, 0.7203], ["As", "4a", 0.3606, 0.0791, 0.6731], ["O", "4a", 0.0259, 0.1107, 0.8338], ["O", "4a", 0.1296, 0.0526, 0.1952], ["O", "4a", 0.1483, 0.3425, 0.7673], ["O", "4a", 0.1521, 0.3935, 0.0761], ["O", "4a", 0.2519, 0.2579, 0.6124], ["O", "4a", 0.2784, 0.0954, 0.0162], ["O", "4a", 0.3664, 0.488, 0.3941], ["O", "4a", 0.4019, 0.0255, 0.3474], ["O", "4a", 0.4621, 0.1721, 0.6605]], "relaxed_in": "r²SCAN", "starting_structure": "a calculated one from the Alexandria database"}, "values": {"sites": {"Sc": {"Vzz_1e21_V_per_m2": 1.11, "asymmetry": 0.46, "isotope": "45Sc", "quadrupole_coupling_size_MHz": 5.91, "highest_NQR_line_MHz": 1.24}, "As1": {"Vzz_1e21_V_per_m2": -14.8, "asymmetry": 0.61, "Vzz_axis": "at 31° to its shortest bond (to O)", "isotope": "75As", "quadrupole_coupling_size_MHz": 111, "highest_NQR_line_MHz": 58.9}, "As2": {"Vzz_1e21_V_per_m2": -15.2, "asymmetry": 0.74, "Vzz_axis": "at 29° to its shortest bond (to O)", "isotope": "75As", "quadrupole_coupling_size_MHz": 114, "highest_NQR_line_MHz": 61.9}, "As3": {"Vzz_1e21_V_per_m2": -15.8, "asymmetry": 0.58, "Vzz_axis": "at 29° to its shortest bond (to O)", "isotope": "75As", "quadrupole_coupling_size_MHz": 118, "highest_NQR_line_MHz": 62.5}, "O1": {"Vzz_1e21_V_per_m2": 14.5, "asymmetry": 0.1, "isotope": "17O", "quadrupole_coupling_size_MHz": 8.97, "highest_NQR_line_MHz": 2.69}, "O2": {"Vzz_1e21_V_per_m2": 14.0, "asymmetry": 0.03, "isotope": "17O", "quadrupole_coupling_size_MHz": 8.69, "highest_NQR_line_MHz": 2.61}, "O3": {"Vzz_1e21_V_per_m2": 15.4, "asymmetry": 0.6, "isotope": "17O", "quadrupole_coupling_size_MHz": 9.55, "highest_NQR_line_MHz": 2.7}, "O4": {"Vzz_1e21_V_per_m2": 14.5, "asymmetry": 0.21, "isotope": "17O", "quadrupole_coupling_size_MHz": 9.0, "highest_NQR_line_MHz": 2.68}, "O5": {"Vzz_1e21_V_per_m2": 15.6, "asymmetry": 0.58, "isotope": "17O", "quadrupole_coupling_size_MHz": 9.65, "highest_NQR_line_MHz": 2.73}, "O6": {"Vzz_1e21_V_per_m2": 16.1, "asymmetry": 0.59, "isotope": "17O", "quadrupole_coupling_size_MHz": 9.98, "highest_NQR_line_MHz": 2.83}, "O7": {"Vzz_1e21_V_per_m2": 14.6, "asymmetry": 0.07, "isotope": "17O", "quadrupole_coupling_size_MHz": 9.03, "highest_NQR_line_MHz": 2.71}, "O8": {"Vzz_1e21_V_per_m2": 14.6, "asymmetry": 0.18, "isotope": "17O", "quadrupole_coupling_size_MHz": 9.03, "highest_NQR_line_MHz": 2.69}, "O9": {"Vzz_1e21_V_per_m2": 14.5, "asymmetry": 0.02, "isotope": "17O", "quadrupole_coupling_size_MHz": 8.99, "highest_NQR_line_MHz": 2.7}}}, "ground_state": {"method": "r²SCAN", "program": "dft", "energy_above_hull_meV_per_atom": 20, "magnetic_order": "none"}, "notes_on_the_results": {"notes": ["By Löwdin's projections, As1's p orbital along the axis of Vzz holds 0.65 electrons, and the two across it 0.64 each on average; As2's p orbital along the axis of Vzz holds 0.64 electrons, and the two across it 0.65 each on average; As3's p orbital along the axis of Vzz holds 0.65 electrons, and the two across it 0.64 each on average. These counts move charge from anions to cations, so they compare only between sites with like neighbours, and to about 0.03 electron. In our tests an imbalance of under 0.2 electron followed the gradient poorly."]}, "run_times": {"this_property": ["r²SCAN single point with electric field gradients (26 atoms, 108 k-points): 21 s on 16 vCPUs (AMD EPYC).", "r²SCAN single point (26 atoms, 108 k-points): 25 s on 16 vCPUs (AMD EPYC).", "Together these used 12 vCPU-minutes."]}}